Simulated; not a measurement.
{"material": "rutile TiO₂ with 7 Ge for Ti in 8 formula units, with its cations in a quasi-random order, stress-free", "wanted": "its energy against competing phases", "series": ["rutile TiO₂ with 7 M for Ti in 8 formula units, with its cations in a quasi-random order, stress-free: M changes", "rutile TiO₂ with n times 1 Ge for Ti, with its cations in a quasi-random order, stress-free: the share changes"], "method": "Plane-wave PAW DFT in VASP 6.6.1 (a patched build, r10), at 0 K and without spin, in a neutral periodic cell, TiGe₇O₁₆. It has a cutoff of 600 eV, mostly the GW potentials, a correction for Pulay stress, and 16 k-points, moved a quarter of a step off Γ. Its cations' order is the one in that cell whose pair correlations are nearest to a random alloy's. The learned potential PET-MAD searched for distortions from 34 shaken starts, and PBEsol relaxed its lowest minimum. Each functional relaxed the atoms and the lattice itself, and went on downhill wherever a vibration at Γ was unstable, alone or with a strain, whose stiffness was taken from the learned potential. So only distortions with this cell's period were tried. Each other phase has its own search and relaxations, in a cell and on a k-mesh of its own. The α-PbO₂-type and brookite cells had no test of their vibrations in DFT. HSE06's energies are for the r²SCAN+rVV10 structures, as PBEsol's on a fine k-mesh plus the hybrid's change from it on a coarse one.", "definitions": "A formula unit is that of the undoped host, TiO₂, with its share of any added or missing atoms. Energies have no zero-point or thermal part, and no surfaces. A cell's framework is the bonds of the cations on Ti's sites, up to 1.3 times each one's mean length. The cell counts as its phase while it keeps most of the ideal framework's bonds, gains few others, and keeps roughly its shape, so it may be tilted, distorted, or rebuilt around a dopant. Coordinations are Hoppe's effective ones. Other compounds of these elements, which weren't tried, may lie lower.", "known_errors": ["Against measurements, where the first method is judged by marks that were set beforehand.", "The enthalpy from undoped rutile to anatase, brookite and α-PbO₂-type TiO₂, in r²SCAN+rVV10, PBEsol, the LDA and HSE06: 3 changes are off by 169%, 287%, 240% and 305% of their mean size (mark 50%); the sign is right in 0, 0, 0 and 0 of 3 (mark 100%). That misses.", "No energy of splitting has a check against measurements.", "Every method here puts undoped anatase, brookite and α-PbO₂-type TiO₂ below rutile, though all three are measured to lie above it.", "In four cases, finer k-meshes moved these energies by up to 1.5 meV per formula unit (6% of that difference), and HSE06's by up to 4 meV (1% of that one).", "A doped cell is one arrangement, and not an average over them. So the arrangement, and the cell's shape, can decide the sign of a change, and of a trend with the share.", "The learned potential slightly favours polar forms. Of the first 135 cells that were searched again from another seed, two ended lower, by 1 and 4 meV per formula unit. "], "a_formula_unit_could_split_into": {"rutile TiO₂": 0.125, "rutile GeO₂": 0.875}, "the anatase phase's energy over the rutile one's, in meV per formula unit": {"r²SCAN+rVV10": 242.6, "PBEsol": 165.9, "LDA": 212.5, "HSE06": 152.6, "methods_agree_on_the_sign": "yes"}, "the α-PbO₂-type phase's energy over the rutile one's, in meV per formula unit": {"r²SCAN+rVV10": 65.8, "PBEsol": 62.9, "LDA": 54.4, "HSE06": 84.4, "methods_agree_on_the_sign": "yes"}, "the brookite phase's energy over the rutile one's, in meV per formula unit": {"r²SCAN+rVV10": 159.2, "PBEsol": 128.2, "LDA": 146.2, "HSE06": 132.2, "methods_agree_on_the_sign": "yes"}, "its energy over the compounds into which it could split, in meV per formula unit": {"r²SCAN+rVV10": 40.1, "PBEsol": 37.0, "LDA": 40.3, "HSE06": 39.9, "methods_agree_on_the_sign": "yes"}, "changes": {"from": "rutile TiO₂, stress-free", "the anatase phase's energy over the rutile one's, in meV per formula unit": {"r²SCAN+rVV10": 246.9, "PBEsol": 228.7, "LDA": 247.1, "HSE06": 243.9, "methods_agree_on_the_sign": "yes"}, "the α-PbO₂-type phase's energy over the rutile one's, in meV per formula unit": {"r²SCAN+rVV10": 92.4, "PBEsol": 85.3, "LDA": 82.9, "HSE06": 90.6, "methods_agree_on_the_sign": "yes"}, "the brookite phase's energy over the rutile one's, in meV per formula unit": {"r²SCAN+rVV10": 174.9, "PBEsol": 169.5, "LDA": 177.6, "HSE06": 173.0, "methods_agree_on_the_sign": "yes"}}, "each_phase_in_r²SCAN+rVV10": {"rutile": {"space_group": "Immm", "a_b_c_A": [4.428, 4.428, 2.887], "volume_per_formula_unit_A3": 28.3, "mean_bond_A_and_coordination": {"Ge": [1.891, 6.0], "Ti": [1.935, 6.0]}, "framework's_bonds": {"ideal": 48, "lost": 0, "new": 0}, "largest_shift_from_an_ideal_site_A": 0.05, "HSE06_gap_eV": 3.86}, "anatase": {"space_group": "P-42m", "a_b_c_A": [3.708, 3.708, 9.132], "volume_per_formula_unit_A3": 31.39, "mean_bond_A_and_coordination": {"Ge": [1.887, 6.0], "Ti": [1.934, 6.0]}, "framework's_bonds": {"ideal": 48, "lost": 0, "new": 0}, "largest_shift_from_an_ideal_site_A": 0.06, "HSE06_gap_eV": 4.82}, "α-PbO₂-type": {"space_group": "C2", "a_b_c_A": [4.345, 5.34, 4.785], "volume_per_formula_unit_A3": 27.75, "mean_bond_A_and_coordination": {"Ge": [1.893, 5.9], "Ti": [1.938, 5.8]}, "framework's_bonds": {"ideal": 48, "lost": 0, "new": 0}, "largest_shift_from_an_ideal_site_A": 0.09, "HSE06_gap_eV": 4.46}, "brookite": {"space_group": "P1", "a_b_c_A": [8.837, 5.305, 5.009], "volume_per_formula_unit_A3": 29.35, "mean_bond_A_and_coordination": {"Ge": [1.889, 6.0], "Ti": [1.938, 5.9]}, "framework's_bonds": {"ideal": 48, "lost": 0, "new": 0}, "largest_shift_from_an_ideal_site_A": 0.08, "HSE06_gap_eV": 4.51}, "rutile TiO₂": {"space_group": "P4_2/mnm", "a_b_c_A": [4.584, 4.584, 2.951], "volume_per_formula_unit_A3": 31.0, "mean_bond_A_and_coordination": {"Ti": [1.954, 6.0]}, "framework's_bonds": {"ideal": 48, "lost": 0, "new": 0}, "largest_shift_from_an_ideal_site_A": 0.0, "HSE06_gap_eV": 3.4}, "rutile GeO₂": {"space_group": "P4_2/mnm", "a_b_c_A": [4.404, 4.404, 2.875], "volume_per_formula_unit_A3": 27.87, "mean_bond_A_and_coordination": {"Ge": [1.887, 6.0]}, "framework's_bonds": {"ideal": 48, "lost": 0, "new": 0}, "largest_shift_from_an_ideal_site_A": 0.0, "HSE06_gap_eV": 3.77}}, "run_times": ["a search with the learned potential PET-MAD, 6 runs (24 atoms): 45 to 71 s each on 16 vCPUs (AMD EPYC).", "PBEsol relaxation in VASP, 14 runs (24 atoms): 69 to 577 s each on 16 vCPUs (AMD EPYC, Intel Xeon).", "PBEsol forces on displaced atoms in VASP, 13 runs (24 atoms): 456 to 1,343 s each on 16 vCPUs (AMD EPYC, Intel Xeon).", "r²SCAN+rVV10 relaxation in VASP, 8 runs (24 atoms): 423 to 1,492 s each on 16 vCPUs (AMD EPYC, Intel Xeon).", "PBEsol permittivity and Born charges by perturbation theory in VASP, 5 runs (24 atoms): 782 to 1,795 s each on 16 vCPUs (AMD EPYC, Intel Xeon).", "r²SCAN+rVV10 forces on displaced atoms in VASP, 9 runs (24 atoms): 564 to 1,061 s each on 16 vCPUs (AMD EPYC, Intel Xeon).", "r²SCAN+rVV10 forces on a crystal that slides across the grid in VASP, 8 runs (24 atoms): 154 to 951 s each on 16 vCPUs (AMD EPYC, Intel Xeon).", "r²SCAN+rVV10 relaxation under constant forces in VASP (24 atoms): 867 s on 16 vCPUs (Intel Xeon).", "r²SCAN+rVV10 levels on a fine mesh in VASP (24 atoms): 450 s on 16 vCPUs (AMD EPYC).", "PBEsol relaxation under constant forces in VASP (24 atoms): 256 s on 16 vCPUs (AMD EPYC).", "PBEsol levels on a fine mesh in VASP, 7 runs (24 atoms): 126 to 305 s each on 16 vCPUs (AMD EPYC, Intel Xeon).", "LDA relaxation in VASP, 6 runs (24 atoms): 76 to 877 s each on 16 vCPUs (AMD EPYC, Intel Xeon).", "LDA forces on displaced atoms in VASP, 5 runs (24 atoms): 121 to 760 s each on 16 vCPUs (AMD EPYC, Intel Xeon).", "LDA permittivity and Born charges by perturbation theory in VASP (24 atoms): 1,453 s on 16 vCPUs (AMD EPYC).", "LDA relaxation under constant forces in VASP (24 atoms): 184 s on 16 vCPUs (AMD EPYC).", "LDA levels on a fine mesh in VASP (24 atoms): 129 s on 16 vCPUs (Intel Xeon).", "HSE06 single point in VASP, 6 runs (24 atoms): 557 to 921 s each on 32 vCPUs (AMD EPYC, Intel Xeon).", "dielectric-dependent hybrid single point in VASP (24 atoms): 680 s on 32 vCPUs (AMD EPYC)."]}